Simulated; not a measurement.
{"formula": "Ba4GaSi3", "space_group": "Pmm2", "property": "Bader charges", "method": {"name": "r²SCAN, with Bader's analysis of the density", "program": "our DFT code", "known_error": "In our tests on over 100 crystals, our DFT code's and VASP's mean charges of an element differed by 0.01 e in the median, and by about 0.3 e at most, in perchlorates, where our DFT code's match a calculation with all the electrons."}, "notes": ["Sites are numbered by element in the order of the structure's list, and are given only where an element's atoms differ by 0.05 e or more.", "A Bader charge is not an oxidation state: in a salt it's usually smaller, and in an alloy it also counts how the atoms share the space.", "Our own script averages the atoms' charges, and gives any maximum of the density on a bond between two like atoms of a non-metal or metalloid to those atoms.", "Electrons between the atoms, as in an electride, count as an atom's unless the density has a maximum there."], "caution": "The crystal's structure or ground state is in some doubt; see the notes after the results.", "values": {"mean_charges_e": {"Ba": 1.12, "Ga": -0.89, "Si": -1.2}, "charges_of_unlike_sites_e": {"Si1": -1.12, "Si2": -1.36, "Si3": -1.11}, "mean_basin_volumes_Å3": {"Ba": 31.7, "Ga": 32.9, "Si": 34.0}}, "structure": {"cell": {"a": 4.218, "b": 5.03, "c": 12.323}, "sites": [["Ba", "1a", 0, 0, 0], ["Ba", "1b", 0, 0.5, 0.4888], ["Ba", "1c", 0.5, 0, 0.2715], ["Ba", "1d", 0.5, 0.5, 0.7741], ["Ga", "1a", 0, 0, 0.6896], ["Si", "1b", 0, 0.5, 0.1909], ["Si", "1c", 0.5, 0, 0.5721], ["Si", "1d", 0.5, 0.5, 0.0794]], "relaxed_in": "r²SCAN", "starting_structure": "a calculated one from the Alexandria database"}, "ground_state": {"method": "r²SCAN", "program": "our DFT code", "energy_above_hull_meV_per_atom": 14, "magnetic_order": "ferromagnetic", "kind_of_order_is_decided_in_this_method": false}, "notes_on_the_results": {"notes": ["The remaining notes are on the crystal's structure and ground state.", "The magnetic order is undecided, since the lowest states are too close to rank with confidence. DFT often gives a metal weak moments that the real one lacks, so this one's may not be real."]}, "run_times": {"this_property": ["Our DFT code, r²SCAN single point with Bader charges (8 atoms, 336 k-points, spin-polarised): 36 s on 16 vCPUs (AMD EPYC)."]}}